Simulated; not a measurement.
{"formula": "Sr2Rh3AuBi4", "space_group": "P-4m2", "property": "orbital make-up of the electronic states", "method": {"name": "r²SCAN+rVV10, with Löwdin's projections of the states", "program": "our DFT code", "known_error": "In our tests on 61 crystals, our DFT code and VASP agreed within 0.05 eV on a centre and 1 point on a share nine times in ten, but another choice of orbitals often changes a share by 10 to 60% of itself, and typically moves a centre by 0.1 eV, or by 0.3 for an early metal's d and 0.7 for a metal's p."}, "notes": ["Our DFT code projects the states on free atoms' orbitals, made orthogonal by Löwdin's method, and our own script averages over energy, so counts and shares are approximate.", "A shell's centre is the mean energy of the middle 80% of its filled states, over all its element's atoms, and its marks are the means around their 10% and 90% points. Its count includes its share of the bonds, so a formally empty shell has one too.", "Energies are from the Fermi level, and states are counted down to −12 eV, or −17 for Bi 6s and Bi 6p. A shell may have gaps between its marks, so its centre is a mean and needn't be a level. Weight in a distant band can pull a mark far out, and the centre too.", "Densities of states are of both spins, and are converged to about 5%, except beside narrow peaks and in dips. Those at the Fermi level are averaged over about 0.1 eV, so beside a steep edge they take in its tail.", "The rest of the states lies in shells that aren't named, such as most elements' outer s, or in no orbital, as between the atoms. Most metals' empty p shells aren't projected on, so their neighbours' counts and shares take in part of that weight.", "The empty d shell of Sr is projected on for the shares, and not for the counts.", "The d shell of Sr is wide enough to take in part of the neighbours' states, so its weight at the Fermi level can be too high.", "These states are calculated without spin–orbit coupling, which would split Au 5d and Bi 6p."], "structure": {"cell": {"a": 4.836, "c": 10.541}, "sites": [["Sr", "2g", 0, 0.5, 0.2447], ["Rh", "1a", 0, 0, 0], ["Rh", "2g", 0, 0.5, 0.617], ["Au", "1b", 0.5, 0.5, 0], ["Bi", "1c", 0.5, 0.5, 0.5], ["Bi", "1d", 0, 0, 0.5], ["Bi", "2g", 0, 0.5, 0.8676]], "relaxed_in": "r²SCAN+rVV10", "starting_structure": "a calculated one from the Alexandria database"}, "values": {"filled_shells": {"Rh 4d": {"electrons_per_atom": 8.6, "centre_eV": -2.05, "lower_mark_eV": -3.8, "upper_mark_eV": -0.7}, "Au 5d": {"electrons_per_atom": 9.7, "centre_eV": -5.03, "lower_mark_eV": -5.6, "upper_mark_eV": -3.4}, "Bi 6s": {"electrons_per_atom": 1.8, "centre_eV": -11.43, "lower_mark_eV": -12.3, "upper_mark_eV": -6.5}, "Bi 6p": {"electrons_per_atom": 3.5, "centre_eV": -3.31, "lower_mark_eV": -5.5, "upper_mark_eV": -0.6}}, "states_at_the_fermi_level_per_eV_per_atom": 0.59, "mean_states_per_eV_per_atom_in_ranges_from_the_fermi_level": {"−1.5 to 0 eV": 0.78, "−0.3 to 0 eV": 0.63, "0 to 0.3 eV": 0.53, "0 to 1.5 eV": 0.4}, "shares_at_the_fermi_level_percent": {"Rh 4d": 40, "Bi 6p": 32, "Sr 4d": 14, "Bi 6s": 4, "Au 5d": 2, "the rest": 7}, "states_at_the_fermi_level_per_eV_per_atom_of_its_element": {"Sr 4d": 0.42, "Rh 4d": 0.8, "Au 5d": 0.13, "Bi 6s": 0.062, "Bi 6p": 0.48}}, "ground_state": {"method": "r²SCAN+rVV10", "program": "our DFT code", "energy_above_hull_meV_per_atom": 92, "magnetic_order": "none"}, "notes_on_the_results": {"notes": ["Within 1.5 eV of the Fermi level the density of states, per eV and atom and averaged over about 0.1 eV, is highest (1.09) at the lower end of that range. Within 1.5 eV of the Fermi level it is lowest (0.28) at +0.95 eV."]}, "run_times": {"this_property": ["Our DFT code, r²SCAN+rVV10 single point with density of states, 2 runs (10 atoms, 256 k-points, 1,372-point k-mesh for the density of states): 33 to 40 s each on 16 vCPUs (AMD EPYC).", "Of these, the runs added for the analysis of the shells (methods run: r²SCAN+rVV10) used 8.8 vCPU-minutes.", "Of these, the runs added for the analysis of the Fermi level (methods run: r²SCAN+rVV10) used 11 vCPU-minutes.", "A calculation may also rest on runs that weren't added for it."]}}